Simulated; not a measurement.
{"formula": "In3Sn", "space_group": "P4/mmm", "property": "surface energy and work function", "of": {"face": "(0 0 1)", "termination": "half a plane of InSn, with 2 In at 2.23 Å beneath it as cut"}, "method": {"name": "r²SCAN on a slab", "program": "dft"}, "notes": ["The cut leaves half of one plane on each side, and a face that ends in a whole plane can have very different values.", "The cut breaks 25.2 In–Sn (3.30 to 3.45 Å) and 16.8 In–In (3.30 Å) bonds per nm², for the two new faces together.", "The slab is bare and stoichiometric. A learned potential (PET-OMat) chose its cut and starting positions, from which r²SCAN relaxed it.", "The values leave out spin–orbit coupling.", "The remaining notes are on the crystal's structure and ground state.", "r²SCAN puts grey tin, the reference for Sn, about 0.1 eV per atom too far below white tin, the metal (against the real difference in Mehl et al., arXiv:2010.07168). So a metal's formation energy can be about 0.1 eV too high for each Sn atom, as our fit to measured intermetallics also finds, with a wide scatter. That changes its energy above the hull only where elemental Sn is a competing phase."], "caution": "Some of these results are doubtful; see the notes after them.", "structure": {"cell": {"a": 4.88, "c": 4.458}, "sites": [["In", "1a", 0, 0, 0], ["In", "2e", 0, 0.5, 0.5], ["Sn", "1c", 0.5, 0.5, 0]], "relaxed_in": "r²SCAN", "starting_structure": "a calculated one from the Alexandria database", "slab": {"atoms": 24, "thickness_A": 13.4, "surface_cell": {"a": 4.88, "b": 9.76, "gamma": 90.0}}}, "values": {"surface_energy_J_per_m2": null, "work_function_eV": null}, "ground_state": {"method": "r²SCAN", "program": "dft", "energy_above_hull_meV_per_atom": 73, "magnetic_order": "none"}, "notes_on_the_results": {"notes": ["More than 3.5 Å below the face, neighbouring atoms move 0.9 Å against each other as the slab relaxes, so it may no longer be a piece of this crystal. So its figures are unreliable, and none is given as a value.", "The remaining notes are on the crystal's structure and ground state.", "The crystal's relaxation began in space group Pmmm with 4 atoms in the primitive cell, and ended within 0.03 Å of the higher symmetry of space group P4/mmm."], "on_the_method": {"known_error": "None applies, since it gives no value."}}, "run_times": {"this_property": ["The learned potential PET-OMat, first guess at the structure, which DFT may not use (4 atoms): 7 s on 4 vCPUs (AMD EPYC).", "The learned potential PET-OMat, screening and relaxations of candidate slabs, 3 runs (at most 112 atoms): from 31 s (1 face) to 2.8 min (13 faces) on 16 vCPUs (AMD EPYC), summing to 3.9 min.", "r²SCAN relaxation in a fixed cell, 5 runs (cell with vacuum): from 15 s (12 atoms, 64 k-points, 4 steps) to 2.9 min (24 atoms, 32 k-points, 12 steps) on 16 vCPUs, summing to 7.7 min.", "r²SCAN single point, 6 runs: from 10 s (8 atoms, 1,092 k-points) to 46 s (24 atoms, 72 k-points, cell with vacuum) on 16 vCPUs, summing to 2.4 min.", "r²SCAN single point, 4 runs: from 18 s (4 atoms, 2,160 k-points) to 50 s (12 atoms, 144 k-points, cell with vacuum) on 4 vCPUs (Intel Xeon), summing to 2.2 min.", "Together these used 3.9 vCPU-hours.", "These runs were for 5 cuts of its faces together."]}}